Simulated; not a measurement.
{"fragment": "Co(CH2CHCH2)", "formula": "CoC3H5", "covered_by": "Si*, 18 in the cell, or 16.1 a nm²", "face": "CoSi₂(111)", "about": "Part of a network of reactions for the thermal atomic layer deposition of CoSi2 on itself. The slab was cut from the crystal at rev-vdW-DF2's lattice (a = 5.349 Å), and is 10.7 Å thick, with its lowest 50% of atoms held and Si outermost. In rev-vdW-DF2 it had the lowest surface energy of 18 endings of 9 low-index faces that aren't polar, each in its smallest cell, at chemical potentials midway between those of the film's equilibria with its two neighbouring solids. In rev-vdW-DF2's tests of this slab with Cl, CO and an adatom, a finer k-mesh than the energies' moved an energy of adsorption by up to 0.02 eV (1.6%), a wider cell (where the site was the same) by 0.01 eV (1.2%), and more held layers by 0.09 eV (7.5%), where the percentages are of those energies' mean size.", "method": "Plane-wave PAW DFT in our DFT code. rev-vdW-DF2 made the structures and vibrations, from starts that learned potentials proposed, and r²SCAN+rVV10, optB88-vdW and RPBE are single points on those structures. optB88-vdW is close kin to rev-vdW-DF2, so their agreement shows little. RPBE has no dispersion, so it binds large fragments too weakly, to the slab and to each other. A star marks what is adsorbed. Energies are electronic, with no zero-point energy unless they say so. PET-MAD ran with D3 dispersion. The slab is Co36Si72, with its lowest 54 atoms held, in a cell of 1.12 nm² by 30 Å, with a dipole correction. Its k-mesh is 2×2 shifted for structures and 3×3 shifted for energies, which are extrapolated from a Gaussian smearing of 0.2 eV. Each energy had a search for lower electronic states. rev-vdW-DF2's also tested for a magnet, and the other methods have spin only where it found one. In a bond or a structure the slab's atoms are marked (s) and the layer's (l), and z is from the slab's highest atom under the layer alone. Atoms count as bonded within 1.22 times the sum of their covalent radii plus 0.1 Å, and hollows of different stacking aren't told apart. Wavenumbers are with the slab held still, so by the reduced mass the stretch of a bond to one of its atoms is too low, by up to about half where that atom is much the lighter. The layer is held still too, so the stretch of a heavy atom's bond to one of its light atoms can be several times too low. The layer serves as the surface. Its atoms stay near their places in the lowest arrangement found in which all touch the slab, and none of the slab's moves by over about 1.8 Å. Each energy is taken against that layer alone. Whatever the equation names is added to the whole layer. Whether such a layer would form, or last at a process's temperature, isn't tested here.", "the_layer_alone_in_rev-vdW-DF2": {"copies_by_their_bonds": {"Si to 1 Si": 9, "Si to 1 Co and 3 Si": 9}, "contacts_of_bonding_length_between_copies": {"Si–Si": 27}}, "known_errors": ["Against 9 binding energies of H, O and small molecules on Ru, Rh and Ir, derived from measurements, the mean absolute error was 0.33 eV (29% of the mean size) in rev-vdW-DF2, 0.49 (43%) in r²SCAN+rVV10, 0.33 (29%) in optB88-vdW and 0.29 (25%) in RPBE. In rev-vdW-DF2, all of them were too strong. RPBE's error is mostly that of NH₃ and two alkanes, which it binds too weakly or not at all. In rev-vdW-DF2, 7 differences between them of over 0.2 eV (0.61 on average) were 25% off, and 100% had the right sign. So rev-vdW-DF2 missed our pass mark (0.2 eV and 25%, with differences under 50% off and 85% right in sign). Trends between faces are barely tested. No measured case had a halogen, a precursor or a large ligand, or was on Mo or a compound.", "In all 26 whole reactions that were checked against tabulated enthalpies (of metal halides, carbonyls and RuO₄), all four methods put the way from the gaseous precursor to the film too far uphill, by a mean 1.6 to 1.9 eV a molecule (47% to 57% of the mean size). Their spread doesn't show this error, and how it's shared among the steps is unknown.", "That check is of clean faces. Among spectators only two values were checked, water's binding among O on Ru and CO's barrier to burning among O on Rh (with 0.44 of a layer, against the measured 0.5), and the mean absolute error was 0.18 eV (20% of the mean size) in rev-vdW-DF2, 0.33 (37%) in r²SCAN+rVV10, 0.18 (21%) in optB88-vdW and 0.27 (30%) in RPBE. These are too few for a pass.", "A lower arrangement may exist. A fragment that is no step's reactant has seldom had such a start.", "Of 161 random states and tops on covered faces, a search twice as long from another seed found one lower by over 0.1 eV for 29 (18%), by 1.12 eV at most, and only a higher one for 25. It found one for 1 of the 2 that had none.", "In 14 random cases with no spin in the narrower cells, VASP's r²SCAN+rVV10 gave the saddles' heights over their two ends within 0.008 eV of this program's on average (1.0% of their mean size), and 0.04 eV at worst."], "search": "The learned potential PET-MAD relaxed 112 starts, and then 64 changes to the lowest. Another learned potential relaxed the lowest again, with more starts. DFT relaxed 5 of the proposed structures.", "reaction": "Co(solid) + 3 CH4(g) → Co(CH2CHCH2)* + 3.5 H2(g)", "its_energy_eV": {"covered": {"rev-vdW-DF2": 2.15, "r²SCAN+rVV10": 2.52, "optB88-vdW": 2.17, "RPBE": 2.91, "range": "0.76 eV, 31% of their mean size (0.37 eV without RPBE)", "signs": "agree"}, "clean": {"rev-vdW-DF2": 1.66, "r²SCAN+rVV10": 2.02, "optB88-vdW": 1.72, "RPBE": 2.45}}, "rise_from_the_clean_face_eV": {"rev-vdW-DF2": 0.49, "r²SCAN+rVV10": 0.49, "optB88-vdW": 0.44, "RPBE": 0.46, "range": "0.05 eV, 11% of their mean size (0.05 eV without RPBE)", "signs": "agree"}, "in_rev-vdW-DF2": {"bonded": "Co to 4 Si", "bonded_on_the_clean_face": "Co to 3 Co and 4 Si", "bonds_to_the_slab_Å": {"Co1–Si(l)": [2.17, 2.28, 2.28, 2.34]}, "own_bonds_Å": {"Co1–C2": 2.1, "C2–H3": 1.09, "C2–H4": 1.09, "Co1–C5": 2.0, "C2–C5": 1.42, "C5–H6": 1.09, "Co1–C7": 2.1, "C5–C7": 1.42, "C7–H8": 1.09, "C7–H9": 1.09}, "bader_charge_e": -0.33, "bader_charges_e": {"Co1": -0.16, "C2": -0.15, "H3": 0.04, "H4": 0.04, "C5": -0.08, "H6": 0.05, "C7": -0.15, "H8": 0.04, "H9": 0.04}, "work_function_eV": {"the_layer_alone": 5.13, "with_it": 4.53}, "wavenumbers_cm-1": "54 65 75 188 193 209 353 382 416 552 739 763 905 908 923 941 997 1182 1209 1370 1450 1463 3022 3026 3068 3107 3109", "structure_Å": "Co1 0.00 0.00 3.47; C2 0.72 -0.99 5.18; H3 1.66 -0.50 5.44; H4 0.74 -2.08 5.23; C5 -0.51 -0.30 5.38; H6 -1.44 -0.85 5.53; C7 -0.53 1.10 5.18; H8 0.36 1.69 5.44; H9 -1.48 1.64 5.23; Si(l) -0.07 -0.04 1.29; Si(l) -0.04 2.09 2.54; Si(l) -1.87 -1.08 2.58; Si(l) 1.78 -1.08 2.53"}, "run_times": ["a search for a fragment's layers with the learned potential PET-MAD (134 atoms): 4,875 s on 16 vCPUs (AMD EPYC).", "anneals by molecular dynamics, and relaxations with a learned potential, and not DFT (126 atoms): 145 s on one shared H100.", "relaxations with a learned potential, and not DFT, 2 runs (126 to 135 atoms): 2 to 27 s each on one shared H100.", "rev-vdW-DF2 relaxation of a slab in our DFT code, 8 runs (126 to 135 atoms): 55 to 429 s each on 16 vCPUs (AMD EPYC, Intel Xeon).", "rev-vdW-DF2 single point on a slab in our DFT code, with a search for lower electronic states, 4 runs (126 to 135 atoms): 33 to 798 s each on 16 vCPUs (AMD EPYC, Intel Xeon).", "a search for a fragment's poses with the learned potential PET-MAD (135 atoms): 1,211 s on 16 vCPUs (Intel Xeon).", "r²SCAN+rVV10 single point on a slab in our DFT code, with a search for lower electronic states, 2 runs (126 to 135 atoms): 220 to 279 s each on 16 vCPUs (AMD EPYC).", "optB88-vdW single point on a slab in our DFT code, with a search for lower electronic states, 2 runs (126 to 135 atoms): 64 to 189 s each on 16 vCPUs (AMD EPYC, Intel Xeon).", "RPBE single point on a slab in our DFT code, with a search for lower electronic states, 2 runs (126 to 135 atoms): 54 to 60 s each on 16 vCPUs (AMD EPYC).", "rev-vdW-DF2 force constants of an adsorbate by finite differences in our DFT code, 2 runs (135 atoms): 606 to 1,054 s each on 16 vCPUs (Intel Xeon)."]}